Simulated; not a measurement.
{"formula": "Cu2ZnSnSe3S", "space_group": "P1", "property": "effective masses", "method": {"name": "r²SCAN without spin–orbit coupling or phonons, as the bare bands' conductivity masses, averaged over each edge's carriers at 300 K", "program": "The DFT code and BoltzTraP2 26.3.1"}, "notes": ["A carrier's mass is the harmonic mean over directions.", "The distance to the next band is the least at one k-point, among the states within 0.1 eV of the edge.", "A density-of-states mass gives the effective density of states at 300 K, and can lie under the conductivity mass where a band isn't parabolic.", "Spin–orbit coupling on its heavy atoms can change the masses markedly.", "The remaining notes are on the crystal's structure and ground state.", "The ground state's two gaps alone don't show whether spin–orbit coupling has inverted the bands.", "r²SCAN puts Cu's and Ag's filled d levels too high, so such a compound's gap is typically 0.6 to 1.1 eV too narrow, and can close."], "caution": "Some of these results are doubtful; see the notes after them.", "values": {"electron_mass_mₑ": 0.073, "electron_masses_by_direction_mₑ": {"at 19° from c": 0.068, "at 12° from a": 0.072, "at 12° from the normal to the ac plane": 0.078}, "electron_density_of_states_mass_mₑ": 0.061, "effective_density_of_conduction_states_at_300_K_per_cm3": 3.8e+17, "conduction_bottom_at": "Γ", "distance_to_the_next_conduction_band_eV": 1.69, "hole_mass_mₑ": 0.71, "hole_masses_by_direction_mₑ": {"at 21° from the normal to the bc plane": 0.48, "at 24° from b": 0.74, "at 46° from a": 1.3}, "hole_density_of_states_mass_mₑ": 1.0, "effective_density_of_valence_states_at_300_K_per_cm3": 2.6e+19, "valence_top_at": "Γ", "distance_to_the_next_valence_band_eV": 0.01}, "structure": {"cell": {"a": 5.624, "b": 5.628, "c": 6.874, "alpha": 114.06, "beta": 113.92, "gamma": 90.15}, "sites": [["Cu", "1a", 0, 0, 0], ["Cu", "1a", 0.2948, 0.7635, 0.5278], ["Zn", "1a", 0.5274, 0.4821, 0.0081], ["Sn", "1a", 0.7695, 0.2396, 0.5152], ["Se", "1a", 0.1619, 0.6408, 0.775], ["Se", "1a", 0.3737, 0.3729, 0.254], ["Se", "1a", 0.9129, 0.8533, 0.2542], ["S", "1a", 0.6445, 0.1124, 0.771]], "relaxed_in": "r²SCAN", "starting_structure": "a calculated one from the Materials Project"}, "ground_state": {"method": "r²SCAN", "program": "dft", "energy_above_hull_meV_per_atom": 16, "magnetic_order": "none"}, "notes_on_the_results": {"notes": ["The gap of these bands, 0.19 eV, is well under HSE06's with spin–orbit coupling, 0.86, so a light band's mass is probably too light.", "A check of the slopes at some points suggests that the interpolation makes the holes about 9% too heavy."], "on_the_method": {"known_error": "These bands' gap is far from HSE06's, which our tests don't cover, and a light band's mass can then be off by a factor of two or more."}}, "run_times": {"this_property": ["r²SCAN single point with band energies, 5 runs (8 atoms, 150 k-points): from 21 s (bands at 170 k-points) to 27 s (bands at 320 k-points) on 16 vCPUs (AMD EPYC), summing to 2.0 min.", "BoltzTraP2, band interpolation and Boltzmann transport (8 atoms, 4 bands, 718 irreducible k-points): 19 s on 4 vCPUs (AMD EPYC).", "Together these used 34 vCPU-minutes."]}}